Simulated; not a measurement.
{"formula": "Ca3Ga2As4", "space_group": "Pnnm", "property": "Seebeck coefficient against doping and temperature", "of": {"carriers": "holes"}, "method": {"name": "Boltzmann equation at a constant relaxation time, on r²SCAN's bands with spin–orbit coupling", "program": "The DFT code and BoltzTraP2 26.3.1", "known_error": "In our tests on 18 doped crystals with gaps under 1 eV in r²SCAN, it missed 76 measured coefficients by 24 μV/K in the median, and nine in ten by under 100. Our checks add no k-points between the lines that a note describes, so a value can occasionally be off by several times what they show, above all where many bands cross near an edge, as in a supercell."}, "notes": ["Each mass is that of one parabolic band with as many holes and the same conductivity or Seebeck coefficient. Those are of the holes alone, and count the undoped crystal's own among them.", "The values without an axis are for grains of all orientations side by side.", "While one sign of carrier conducts, the coefficient depends on how the relaxation time changes with energy, and not on its length. The second set of values has scattering in proportion to the density of states, which in doped crystals missed measurements by more, nearly always falling short, and sometimes had the wrong sign.", "Doping only moves the Fermi level in the static crystal's bands, which is crude at 10²¹ per cm³. Phonon drag and polarons are left out, and whether the crystal can be so doped or so heated isn't calculated."], "caution": "Some of these results are doubtful; see the notes after them.", "values": {"net_doping_per_cm3": [1e+18, 1e+19, 1e+20, 1e+21], "seebeck_coefficient_microvolt_per_K": {"300 K": [339, 172, 86, 34], "600 K": [465, 298, 150, 62], "900 K": [-6, 339, 204, 88]}, "seebeck_coefficient_with_scattering_by_density_of_states_microvolt_per_K": {"300 K": [252, 83, 30, 0], "600 K": [337, 185, 61, 4], "900 K": [-77, 212, 99, 16]}, "seebeck_coefficient_by_axis_microvolt_per_K": {"a": {"300 K": [322, 150, 72, 31], "600 K": [449, 270, 135, 57], "900 K": [278, 344, 191, 81]}, "b": {"300 K": [378, 205, 86, null], "600 K": [490, 311, 140, null], "900 K": [181, 348, 183, null]}, "c": {"300 K": [349, 188, 100, 40], "600 K": [468, 326, 170, 76], "900 K": [-204, 329, 229, 106]}}, "conductivity_over_relaxation_time_1e18_per_ohm_m_s": {"300 K": [0.082, 0.7, 4.9, 29], "600 K": [0.059, 0.55, 4.6, 29], "900 K": [0.18, 0.48, 4.1, 28]}, "conductivity_over_relaxation_time_by_axis_1e18_per_ohm_m_s": {"a": {"300 K": [0.14, 1.1, 5.4, 30], "600 K": [0.079, 0.72, 5.0, 29], "900 K": [0.14, 0.56, 4.5, 28]}, "b": {"300 K": [0.045, 0.44, 4.1, null], "600 K": [0.041, 0.4, 3.6, null], "900 K": [0.098, 0.34, 3.0, null]}, "c": {"300 K": [0.067, 0.58, 5.3, 42], "600 K": [0.057, 0.54, 5.2, 43], "900 K": [0.3, 0.56, 4.9, 42]}}, "undoped_seebeck_coefficient_microvolt_per_K": {"300 K": -356, "600 K": -201, "900 K": -158}, "undoped_seebeck_coefficient_with_scattering_by_density_of_states_microvolt_per_K": {"300 K": -685, "600 K": -288, "900 K": -168}, "undoped_seebeck_coefficient_by_axis_microvolt_per_K": {"a": {"300 K": -40, "600 K": 139, "900 K": 175}, "b": {"300 K": -375, "600 K": -17, "900 K": null}, "c": {"300 K": -630, "600 K": -434, "900 K": -330}}, "undoped_conductivity_over_relaxation_time_1e18_per_ohm_m_s": {"300 K": 2.8e-05, "600 K": 0.015, "900 K": 0.19}, "undoped_conductivity_over_relaxation_time_by_axis_1e18_per_ohm_m_s": {"a": {"300 K": 3.2e-05, "600 K": 0.012, "900 K": 0.12}, "b": {"300 K": 1.6e-05, "600 K": 0.0081, "900 K": 0.09}, "c": {"300 K": 3.6e-05, "600 K": 0.025, "900 K": 0.34}}, "undoped_carriers_of_each_sign_per_cm3": {"300 K": 110000000000000.0, "600 K": 9.5e+16, "900 K": 1.5e+18}, "fermi_level_below_the_valence_band_top_eV": {"300 K": [-0.03, 0.04, 0.16, 0.44], "600 K": [-0.15, -0.02, 0.13, 0.42], "900 K": [-0.24, -0.11, 0.09, 0.4]}, "conductivity_mass_in_electron_masses": {"300 K": [0.34, 0.4, 0.57, 0.96], "600 K": [0.49, 0.51, 0.61, 0.97], "900 K": [0.61, 0.61, 0.68, 1.0]}, "seebeck_mass_in_electron_masses": {"300 K": [0.3, 0.35, 0.65, 1.1], "600 K": [0.47, 0.5, 0.66, 1.1], "900 K": [null, 0.63, 0.72, 1.0]}, "highest_power_factor_over_relaxation_time_1e10_W_per_m_K2_s": {"300 K": 3.7, "600 K": 11, "900 K": 22}, "doping_at_that_power_factor_per_cm3": {"300 K": 1e+20, "600 K": 1e+21, "900 K": 9e+20}, "seebeck_coefficient_at_that_power_factor_microvolt_per_K": {"300 K": 80, "600 K": 62, "900 K": 94}, "with_a_coefficient_of_at_least_100_microvolt_per_K": {"highest_power_factor_over_relaxation_time_1e10_W_per_m_K2_s": {"300 K": 3.3, "600 K": 11, "900 K": 22}, "doping_at_that_power_factor_per_cm3": {"300 K": 6e+19, "600 K": 2e+20, "900 K": 7e+20}, "seebeck_coefficient_at_that_power_factor_microvolt_per_K": {"300 K": 100, "600 K": 117, "900 K": 101}}, "gap_of_these_bands_eV": 0.52}, "structure": {"cell": {"a": 6.591, "b": 15.734, "c": 4.156}, "sites": [["Ca", "2a", 0, 0, 0], ["Ca", "4g", 0.2853, 0.1966, 0], ["Ga", "4g", 0.1329, 0.4142, 0], ["As", "4g", 0.2432, 0.8343, 0], ["As", "4g", 0.2379, 0.5665, 0]], "relaxed_in": "r²SCAN", "starting_structure": "a calculated one from the Alexandria database"}, "ground_state": {"method": "r²SCAN", "program": "dft", "energy_above_hull_meV_per_atom": 0, "magnetic_order": "none"}, "notes_on_the_results": {"notes": ["The undoped crystal's own electrons and holes change the coefficient by 10 μV/K or more up to 10¹⁸ per cm³ at 600 K and up to 10¹⁹ at 900 K, and the second set's often at heavier doping and lower temperature too. Those values, of which some even have their sign reversed, hang on the gap, and on giving electrons and holes the same relaxation time. r²SCAN usually makes a gap too narrow. HSE06 gives these bands a gap of 0.77 eV.", "The bands have a gap of 0.52 eV, against a gap of 0.59 eV without spin–orbit coupling.", "The sums count the calculated bands' states within 1.2 eV of the band edges, with BoltzTraP2's limit on the Fermi function's argument (fd._FD_XMAX) set to 60. For the second set, our script finds the mean squared velocity at each energy in bins of 0.005 meV, on up to eight randomly shifted k-meshes.", "BoltzTraP2 interpolated the bands from 373 k-points that symmetry leaves distinct, and misses further points near the edges by about 1 meV. The crystal's lattice planes lie up to 15.7 Å apart, so each k-point near a band edge was put on a line of 16 across the zone, at right angles to those planes. As a check, the sums were repeated with lines of half as many, and with a Fourier series that is smoother from one line to the next, each time with other random shifts. That changes the given tables of Seebeck coefficients and conductivities by 5% or less, with a coefficient's size taken as at least 86 μV/K and at most 500. Any that it changes by over 5%, or doesn't give, is null, as is an axis's coefficient wherever its conductivity is. So is any mass or power factor that rests on one, or itself changes by over 10%, or whose best doping isn't settled. A Seebeck mass is also null where the coefficient is under 10 μV/K in size.", "The undoped values hang on the gap, and the coefficient above all on the assumption that electrons and holes have the same relaxation time. At 300 and 600 K they hold only for a perfect crystal, since a real one's defects can outnumber so few carriers.", "The highest power factor is sought among the dopings of 10¹⁷ to 10²¹ per cm³ that give the coefficient the carriers' own sign, and leave the Fermi level within 0.5 eV of the gap. At 600 K it is still rising at one of those limits. At 300, 600 and 900 K its coefficient is under 100 μV/K in size, so the carriers' own conduction of heat would leave a poor thermoelectric.", "The remaining notes are on the crystal's structure and ground state.", "Learned potentials relaxed some other structures of this formula and put them higher, and DFT didn't calculate them, so one may still be lower.", "At its size, the gap in r²SCAN is typically 20 to 40% too narrow, by our tests, and can be under half the real one."]}, "run_times": {"this_property": ["r²SCAN+SOC single point with band energies, 4 runs (18 atoms, 48 k-points): from 48 s (bands at 9 k-points) to 2.4 min (bands at 58 k-points) on 16 vCPUs (Intel Xeon), summing to 6.5 min.", "r²SCAN+SOC single point with band energies, 2 runs (18 atoms, 48 k-points): 2.5 min (bands at 118 k-points) and 4.3 min (bands at 119 k-points) on 16 vCPUs (Intel Xeon).", "BoltzTraP2, band interpolation and Boltzmann transport, 3 runs (18 atoms, 13 bands): from 11 s (373 irreducible k-points) to 20 s (213 irreducible k-points) on 4 vCPUs (AMD EPYC), summing to 46 s.", "Together these used 3.6 vCPU-hours."]}}